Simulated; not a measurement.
{"formula": "NH4CsCl2", "space_group": "I4_1/amd", "property": "Bader charges", "method": {"name": "r²SCAN, with Bader's analysis of the density", "program": "our DFT code", "known_error": "In our tests on over 100 crystals, our DFT code's and VASP's mean charges of an element differed by 0.01 e in the median, and by about 0.3 e at most, in perchlorates, where our DFT code's match a calculation with all the electrons."}, "notes": ["A Bader charge is not an oxidation state: in a salt it's usually smaller, and in an alloy it also counts how the atoms share the space.", "Our own script averages the atoms' charges, and gives any maximum of the density on a bond between two like atoms of a non-metal or metalloid to those atoms.", "The remaining notes are on the crystal's structure and ground state.", "The gap in r²SCAN is typically 20 to 30% too narrow, by our tests."], "structure": {"origin_choice": 2, "cell": {"a": 6.744, "c": 13.73}, "sites": [["Cs", "4a", 0, 0.75, 0.125], ["N", "4b", 0, 0.25, 0.375], ["H", "16h", 0, 0.1255, 0.4176], ["Cl", "8e", 0, 0.25, 0.141]], "relaxed_in": "r²SCAN", "starting_structure": "a calculated one from the Alexandria database"}, "values": {"mean_charges_e": {"Cs": 0.86, "N": -1.13, "H": 0.49, "Cl": -0.84}, "mean_basin_volumes_Å3": {"Cs": 40.0, "N": 16.0, "H": 3.5, "Cl": 40.0}}, "ground_state": {"method": "r²SCAN", "program": "our DFT code", "energy_above_hull_meV_per_atom": 36, "magnetic_order": "none"}, "notes_on_the_results": {"notes": ["The basins leave out 4% of the cell, where the density is under 0.001 electrons per bohr³."]}, "run_times": {"this_property": ["Our DFT code, r²SCAN single point with Bader charges (16 atoms, 147 k-points): 13 s on 4 vCPUs (Intel Xeon)."]}}